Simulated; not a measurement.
{"formula": "Ru2TiAl", "space_group": "P4/mmm", "property": "electric field gradients and quadrupole couplings", "method": {"name": "r²SCAN", "program": "dft", "known_error": "In our tests on 74 crystals, 83 quadrupole couplings of various elements lay typically 10% from the measured ones, and within 25% four times in five, though small ones can be far off."}, "notes": ["The gradients are for atoms at rest. Vzz is the tensor's principal value of largest size. A coupling is the size of eQVzz/h, for the isotope's tabulated quadrupole moment Q (Stone, IAEA, INDC(NDS)-0833, 2021)."], "caution": "Some of these results are doubtful; see the notes after them.", "values": {"sites": {"Ru": {"Vzz_1e21_V_per_m2": -2.21, "asymmetry": 0.0, "isotope": "101Ru", "quadrupole_coupling_size_MHz": 24.5, "highest_NQR_line_MHz": 7.36}, "Ti": {"Vzz_1e21_V_per_m2": 0.23, "asymmetry": 0.0, "isotope": "49Ti", "quadrupole_coupling_size_MHz": 1.35, "highest_NQR_line_MHz": 0.29}, "Al": {"Vzz_1e21_V_per_m2": -0.56, "asymmetry": 0.0, "Vzz_axis": "along c", "isotope": "27Al", "quadrupole_coupling_size_MHz": 2.0, "highest_NQR_line_MHz": 0.6}}}, "structure": {"cell": {"a": 3.035, "c": 6.015}, "sites": [["Ru", "2g", 0, 0, 0.2529], ["Ti", "1c", 0.5, 0.5, 0], ["Al", "1d", 0.5, 0.5, 0.5]], "relaxed_in": "r²SCAN", "starting_structure": "a calculated one from the Open Quantum Materials Database"}, "ground_state": {"method": "r²SCAN", "program": "dft", "energy_above_hull_meV_per_atom": 9, "magnetic_order": "none"}, "notes_on_the_results": {"notes": ["By Löwdin's projections, Al's p orbital along the axis of Vzz holds 0.81 electrons, and the two across it 0.73 each on average. These counts move charge from anions to cations, so they compare only between sites with like neighbours, and to about 0.03 electron. In our tests an imbalance of under 0.2 electron followed the gradient poorly.", "At Ru and Ti, a coarser mesh of k-points may change the gradient by up to a quarter, or by 0.04 × 10²¹ V/m² where it is small.", "The remaining notes are on the crystal's structure and ground state.", "The crystal lies 9 meV per atom above another structure of this formula, one from the Materials Project in space group Fm-3m."]}, "run_times": {"this_property": ["r²SCAN single point with electric field gradients (4 atoms, 17,576 k-points): 9 s on 16 vCPUs (Intel Xeon).", "r²SCAN single point with electric field gradients (4 atoms, 7,056 k-points): 26 s on 4 vCPUs (Intel Xeon).", "r²SCAN single point (4 atoms, 3,872 k-points): 23 s on 4 vCPUs (Intel Xeon).", "Together these used 5.7 vCPU-minutes."]}}